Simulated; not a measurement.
{"material": "amorphous Al₈₀Li₂₀ oxide", "nominal_atomic_percent": {"Al": 34.78, "Li": 8.7, "O": 56.52}, "how_its_cells_were_made": "The learned potential PET-MAD-S 1.6 cooled 6 melts of about 100 atoms (starting temperature 3500 to 3800 K) at 95 to 100 K/ps, with its pressure corrected to DFT's, to 45% of their starting temperature, and then to 300 K in a few ps. VASP, in r²SCAN+rVV10 without spin, then relaxed each glass's atoms and volume at 0 K. Springs kept the hot anions from pairing. So fast a quench leaves more disorder than a real glass has, and the composition may really crystallise or unmix.", "cell": "Number 1 of 6. One cell's values scatter about the glass's.", "atoms_in_the_cell": {"Al": 35, "Li": 9, "O": 57}, "structure": {"method": "A learned potential's quench, last relaxed in r²SCAN+rVV10 by our DFT code.", "cubic_cell_side_angstrom": 10.289, "positions_angstrom": {"Al": [[4.67, 2.13, 4.02], [2.13, 4.13, 2.86], [1.36, 5.77, 5.6], [6.01, 3.36, 1.72], [3.86, 3.62, 10.26], [10.16, 0.89, 0.64], [8.11, 9.0, 1.83], [7.64, 1.32, 3.27], [2.22, 2.62, 5.16], [10.13, 7.64, 3.68], [4.25, 1.61, 7.42], [1.44, 1.44, 8.17], [10.25, 0.65, 3.47], [4.04, 6.57, 9.04], [2.99, 9.28, 9.26], [6.77, 10.18, 8.56], [4.75, 8.38, 1.37], [2.38, 3.99, 8.1], [0.06, 5.93, 8.31], [0.74, 3.73, 0.41], [5.4, 0.7, 1.04], [6.5, 0.09, 5.7], [2.64, 7.08, 3.36], [6.47, 5.19, 9.68], [9.17, 3.84, 2.95], [4.94, 5.37, 3.71], [8.1, 8.24, 7.34], [6.08, 5.76, 6.66], [4.23, 9.55, 4.05], [8.67, 5.6, 5.7], [7.49, 6.11, 2.02], [10.14, 9.1, 9.3], [8.14, 3.63, 7.61], [1.4, 10.02, 5.43], [9.19, 0.5, 7.0]], "Li": [[7.75, 2.19, 10.23], [2.87, 1.64, 1.91], [1.54, 9.1, 1.53], [3.48, 8.01, 6.3], [6.46, 7.77, 9.91], [1.06, 6.73, 0.65], [7.03, 3.46, 4.87], [8.74, 4.64, 0.18], [6.36, 7.45, 4.57]], "O": [[8.73, 2.11, 7.13], [9.61, 2.55, 0.6], [8.62, 7.44, 2.63], [6.37, 9.12, 1.48], [3.79, 8.3, 2.85], [4.56, 2.28, 1.0], [0.4, 4.34, 2.26], [4.02, 3.03, 8.48], [6.61, 8.47, 8.26], [8.43, 4.67, 4.29], [4.0, 9.76, 0.45], [1.34, 2.98, 9.17], [6.96, 4.28, 6.48], [1.51, 5.47, 7.34], [2.37, 7.05, 5.06], [7.51, 6.88, 6.24], [7.55, 3.88, 9.22], [9.16, 2.17, 3.5], [3.5, 7.98, 8.19], [6.43, 0.82, 9.89], [1.9, 2.67, 6.89], [3.11, 5.12, 9.34], [6.54, 1.52, 4.62], [0.93, 0.6, 1.99], [9.64, 7.61, 8.21], [5.37, 4.5, 0.54], [8.62, 9.91, 8.42], [9.27, 4.98, 7.27], [3.33, 5.51, 2.96], [0.61, 0.11, 6.96], [1.14, 7.38, 2.5], [1.1, 1.3, 4.68], [7.49, 6.36, 0.27], [8.11, 9.69, 6.07], [6.83, 1.79, 1.84], [9.27, 9.5, 0.6], [10.08, 6.56, 5.11], [5.5, 3.67, 3.45], [0.15, 5.31, 9.95], [3.05, 9.63, 5.3], [2.41, 3.63, 1.11], [4.02, 2.07, 5.68], [4.72, 7.13, 0.24], [0.27, 9.26, 4.29], [1.6, 4.29, 4.7], [7.76, 4.32, 1.88], [5.0, 5.96, 5.35], [5.82, 0.68, 7.24], [3.01, 2.7, 3.5], [1.46, 8.49, 9.94], [5.56, 5.87, 8.32], [8.53, 10.15, 3.06], [4.58, 0.63, 2.99], [0.56, 0.51, 9.39], [3.03, 0.51, 8.25], [6.06, 6.45, 2.92], [5.67, 9.11, 4.89]]}}, "density": {"method": "The volume that VASP's r²SCAN+rVV10 gave after the learned potential's quench.", "known_error": "It was 4% from the measured density (root mean square) in 45 oxide glasses and dense films.", "g_per_cm3": 2.92}, "thermal_conductivity": {"method": "Calculated by the harmonic theory of Allen and Feldman, in r²SCAN+rVV10 without spin, by our plane-wave PAW DFT code. That relaxed the cell's atoms again at its volume, to 0.003 eV/Å, and found its force constants by perturbation theory, at 500 eV and Γ. They were interpolated to 4×4×4 wavevectors, with the long-ranged forces of the Born charges. A mode's diffusivity sums its couplings to the others by the heat flux, and we gave that sum's delta function a Gaussian's standard deviation of 1.5 meV, which is four spacings of the lower half of the modes. The modes have Bose–Einstein statistics, and the structure is frozen at every temperature. Anharmonicity, the long free paths of sound waves, any electrons' heat and a film's interfaces are left out.", "known_error": "It usually reads low, and it failed its check on films. For about 55 bulk oxide glasses at room temperature, it gave a median 0.8 of the measured value, and 0.65 to 1.1 for eight in ten. About a quarter of those were measured as diffusivities, which we multiplied by our own heat capacities. For 19 oxide and nitride films the median was 0.8 too, but that range was 0.5 to 1.6, and it predicted the changes between one laboratory's films no better than assuming none. In–Zn and In–Ga–Zn oxides read 0.45 to 0.75, and no oxide of Hf or Zr could be checked. Other temperatures are nearly unchecked, and the cold values can be much lower still, as Si₃N₄'s was at 100 K.", "cautions": ["Some of these results are doubtful; see the notes after them."], "at_300_k_w_per_m_k": 1.51, "along_x_y_and_z_at_300_k_w_per_m_k": [1.4, 1.52, 1.62], "by_temperature_w_per_m_k": {"100 K": 0.587, "150 K": 0.927, "200 K": 1.19, "250 K": 1.37, "300 K": 1.51, "400 K": 1.69, "500 K": 1.79, "600 K": 1.85}, "notes_on_the_results": {"cautions": ["In this cell, halving or doubling the Gaussian changes the value at 100 K by 12%."]}}, "dielectric_response": {"method": "Perturbation theory in r²SCAN+rVV10 by our DFT code, on a shifted 2×2×2 mesh, with the ions' part from the harmonic modes at Γ. One soft mode can dominate that part in a cell.", "known_error": "These weren't themselves checked against measurements. In 356 oxide cells both constants were a median 2% above those of a method in VASP, whose static constant erred by about 25% against measured oxides. That one was 1.6 to 1.8 times too high for five of nine films with much La or Zr, and only 0.4 to 0.6 of the four highest measured constants, those of Nb₂O₅, SrTa₂O₆, LaLuO₃ and a bismuth borate.", "electronic_dielectric_constant": 2.74, "static_dielectric_constant": 7.84, "mean_born_charges_e": {"Al": 2.67, "Li": 1.05, "O": -1.81}}, "run_times": ["r²SCAN+rVV10 relaxation, perturbation theory with a field and Allen–Feldman sums in our DFT code (101 atoms): 252 s on 16 vCPUs (AMD EPYC)."]}